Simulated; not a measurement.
{"material": "amorphous Mo₃₈Si₃₁W₁₈Ni₁₃", "nominal_atomic_percent": {"Mo": 38.0, "Ni": 13.0, "Si": 31.0, "W": 18.0}, "how_its_cells_were_made": "The learned potential PET-MAD-S 1.6 cooled 6 melts of about 100 atoms (starting temperature 2500 to 2900 K) at 27 to 32 K/ps, with its pressure corrected to DFT's, to 45% of their starting temperature, and then to 300 K in a few ps. VASP, in r²SCAN at one k-point, without spin, then relaxed each glass's atoms and volume at 0 K. So fast a quench leaves more disorder than a real glass has, and the composition may really crystallise or unmix.", "cell": "Number 1 of 6. One cell's values scatter about the glass's.", "atoms_in_the_cell": {"Mo": 38, "Ni": 13, "Si": 31, "W": 18}, "structure": {"method": "A learned potential's quench, relaxed in r²SCAN by VASP.", "cubic_cell_side_angstrom": 11.281, "positions_angstrom": {"Mo": [[9.64, 9.31, 6.45], [2.15, 6.22, 10.01], [0.5, 9.75, 1.74], [3.34, 10.38, 1.09], [4.03, 2.71, 5.34], [5.58, 6.27, 3.37], [9.74, 3.66, 2.28], [3.22, 0.14, 4.13], [7.21, 0.23, 6.06], [5.26, 1.13, 11.12], [1.87, 7.36, 1.36], [8.09, 2.24, 4.21], [3.89, 2.11, 2.28], [1.87, 8.26, 8.34], [6.42, 6.61, 0.59], [8.13, 6.77, 5.34], [6.88, 4.46, 5.54], [5.37, 2.97, 9.55], [0.54, 0.27, 11.22], [10.73, 7.28, 7.67], [7.09, 9.28, 7.44], [7.33, 2.01, 1.79], [10.89, 0.46, 6.83], [0.69, 10.79, 4.48], [3.9, 6.71, 7.65], [5.54, 4.14, 1.16], [9.77, 9.14, 3.78], [11.2, 9.99, 9.0], [9.71, 4.49, 4.96], [0.71, 5.3, 3.2], [5.21, 9.45, 3.72], [8.75, 2.35, 6.76], [3.22, 4.66, 2.85], [0.79, 2.84, 1.49], [6.35, 9.47, 0.85], [4.04, 8.14, 10.51], [3.03, 10.84, 9.51], [7.64, 3.84, 11.06]], "Ni": [[2.53, 9.2, 3.2], [7.56, 1.69, 9.25], [5.52, 0.45, 8.33], [10.11, 1.27, 9.36], [10.73, 7.07, 5.22], [8.51, 8.13, 11.23], [1.92, 2.76, 3.91], [5.67, 1.06, 4.21], [7.31, 4.06, 8.28], [5.0, 4.28, 7.3], [1.46, 5.31, 7.6], [10.29, 4.35, 11.1], [10.37, 7.6, 1.61]], "Si": [[9.31, 3.38, 9.17], [5.55, 10.21, 9.92], [3.19, 4.32, 8.64], [3.89, 6.0, 0.71], [1.11, 5.09, 0.69], [1.08, 1.06, 8.76], [4.37, 8.08, 1.85], [6.1, 2.31, 7.1], [11.05, 5.25, 9.13], [6.69, 6.23, 7.6], [5.7, 3.38, 3.57], [4.33, 5.18, 5.33], [9.23, 9.71, 1.32], [9.14, 5.08, 7.27], [1.56, 6.99, 6.1], [9.03, 8.6, 8.99], [1.57, 0.7, 2.38], [8.74, 11.14, 8.27], [8.97, 5.97, 0.86], [1.76, 1.67, 5.93], [2.68, 1.37, 0.08], [4.54, 0.29, 6.25], [1.06, 4.39, 5.46], [1.64, 9.1, 10.78], [3.24, 9.08, 5.45], [9.68, 6.36, 3.31], [0.68, 7.94, 3.55], [5.37, 0.17, 2.16], [7.47, 9.15, 4.93], [9.8, 2.06, 0.24], [9.43, 0.15, 4.85]], "W": [[8.54, 6.03, 9.6], [7.67, 7.86, 2.57], [11.24, 3.13, 7.37], [3.11, 6.97, 4.11], [7.64, 10.83, 3.06], [5.23, 5.54, 9.72], [7.63, 4.91, 2.83], [4.44, 9.26, 7.75], [7.92, 0.2, 0.01], [1.11, 3.29, 9.91], [3.37, 1.96, 7.94], [10.89, 2.24, 4.5], [3.36, 3.67, 11.16], [5.48, 7.72, 5.69], [10.97, 7.46, 10.44], [10.08, 0.66, 2.39], [6.57, 7.94, 9.56], [2.06, 10.63, 7.04]]}}, "density": {"method": "The volume that VASP's r²SCAN gave after the learned potential's quench.", "known_error": "Against 31 measured amorphous metals it was 3% high on average, and its root-mean-square error in a change was 9%.", "g_per_cm3": 9.94}, "resistivity": {"method": "Calculated by the Kubo–Greenwood formula, in r²SCAN without spin, by our plane-wave PAW DFT code, at 500 eV on a shifted 3×3×3 mesh. The formula's delta function is broadened to a half-width of 0.1 eV at 1/e of its height. The conductivity is averaged over the axes. The structure is VASP's relaxed one, with no thermal motion, so the temperature enters only by the Fermi function. Spin–orbit coupling, localisation beyond the cell, and a real sample's impurities, voids and surfaces are left out.", "known_error": "It narrowly missed our bar on 93 measured amorphous metals with under 40% of Mn, Fe and Co. It was about 10% low on average, and the root-mean-square error of the logarithm was 26% (32% among films), against 53% for one constant. By a split made afterwards, the 71 that are based on transition metals give 21% against 28%, with 83% of clearly different pairs in the right order, where our bar is 85%. All ten that measure over 300 µΩ cm came out at 0.4 to 0.7 of that. Only one of the 93 held nitrogen, and none was a boride or phosphide of an early transition metal.", "cautions": ["Some of these results are doubtful; see the notes after them."], "at_300_k_microohm_cm": 185.0, "at_other_broadenings_microohm_cm": {"0.05 eV": 192.0, "0.2 eV": 173.0, "0.4 eV": 160.0}, "notes_on_the_results": {"cautions": ["In this cell, the program found no broadening at which the conductivity is level at 300 K.", "Among the checked alloys that were calculated at 100 to 200 µΩ cm, one constant did as well as this method (22%), so a small difference from another such alloy may not be real."]}}, "density_of_states": {"method": "Our sums over the same levels, in r²SCAN without spin, by our plane-wave PAW DFT code, each broadened by exp(−x²/s²) with s = 0.15 eV, and counting both spins.", "known_error": "It wasn't checked against measurements. A measured Sommerfeld coefficient is larger than the bare one, by the electrons' coupling to vibrations and spins.", "at_the_fermi_level_per_ev_and_atom": 0.55}, "run_times": ["r²SCAN ground state and Kubo–Greenwood sums in our DFT code (100 atoms): 175 s on 16 vCPUs (AMD EPYC)."]}